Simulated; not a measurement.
{"formula": "LiB", "space_group": "P6_3/mmc", "property": "Raman spectrum", "method": {"name": "harmonic modes at Γ, from force constants by perturbation theory in r²SCAN", "program": "The DFT code, with our own scripts for the modes and their symmetries", "known_error": "In our tests on 8 metals, half of 23 measured Raman lines were met within 2.1%, but three were 13 to 15% off; none of those crystals had an imaginary mode at Γ."}, "notes": ["The lines' areas aren't calculated.", "The k-points can move a metal's low modes far: in our tests a denser mesh raised one by half in one metal, and made a large imaginary one real in another."], "caution": "Some of these results are doubtful; see the notes after them.", "values": {"lines_allowed_by_symmetry": 2, "strongest_line_cm-1": null, "strongest_line_percent_of_area": null, "strongest_line_efficiency_1e-9_per_cm_per_sr": null, "total_efficiency_1e-9_per_cm_per_sr": null, "lines": [{"frequency_cm-1": 341, "symmetry": "E2g", "kinetic_energy_and_motion": "Li 69%, B 31%"}, {"frequency_cm-1": 558, "symmetry": "E2g", "kinetic_energy_and_motion": "B 69%, Li 31%"}], "optical_modes_by_where_symmetry_allows_them": {"Raman": "2E2g", "infrared": "A2u + E1u", "neither Raman nor infrared": "2B1g"}}, "structure": {"cell": {"a": 4.023, "c": 3.1}, "sites": [["Li", "2c", "1/3", "2/3", 0.25], ["B", "2b", 0, 0, 0.25]], "relaxed_in": "r²SCAN", "starting_structure": "a calculated one from the Materials Project"}, "ground_state": {"method": "r²SCAN", "program": "dft", "energy_above_hull_meV_per_atom": 31, "magnetic_order": "none"}, "notes_on_the_results": {"notes": ["In r²SCAN the crystal has no gap, so any laser would be in resonance.", "An imaginary frequency means that in r²SCAN the crystal would distort along that vibration. Moving the atoms along the vibration at 99i cm⁻¹ would lower the space group to P6_3mc.", "An imaginary mode, A2u at 99i cm⁻¹, isn't Raman-active, and so isn't among the lines.", "Its harmonic spectrum, by frozen waves, has a mode of 99i cm⁻¹ at Γ, so the crystal may distort at 0 K, and all of this is for the undistorted structure."]}, "run_times": {"this_property": ["r²SCAN DFPT Γ-point phonons with their ground state (4 atoms, 5,376 k-points): 42 s on 16 vCPUs (Intel Xeon)."]}}